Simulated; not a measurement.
{"material": "amorphous SiO₂/largely crystalline HfO₂ with an oxide layer of 75% Ge and 25% B", "family": "dipole layers between amorphous silica and largely crystalline hafnia", "design": {"dopant": "Ge", "codopant": "B", "share": 25}, "added_cations_1e14_per_cm2": {"B": 1.81, "Ge": 5.44}, "method": "Learned potentials made this structure. NEP89 quenched the two films, and PET-MAD relaxed them, and then, with every mass set to 25 u, melted the middle of the stack at 5000 K, held it at 3200 K for 4.5 ps, cooled it to 1400 K in 9 ps and then to 100 K, and relaxed it. r²SCAN at 500 eV (PAW, Γ point, dipole correction) then relaxed it for up to 12 steps, towards 0.12 eV/Å. Atoms tagged 0 stayed where the potentials put them, and those tagged 2 moved as one body. The undoped stacks' and crystalline oxides' values were calculated beforehand in the DFT code, with the same PAW files. A threshold shift is the vacuum step of a blank, which is the same stack with a layer of HfO₂, less this stack's.", "check_against_measurements": "This method missed its check: for six elements, differences between mean shifts were 0.32 V off, where 0.25 was allowed and predicting no change gives 0.44. That supports a large change's direction, and not its size. The other quantities are unchecked. No measured shift was compared for B. No measured shift was compared for Ge.", "limits": "There is no silicon channel, gate metal or fixed charge, and the layer was put at the interface by hand. The potentials have no explicit long-range electrostatics. PET-MAD's energies favour large dipoles more than r²SCAN's do, so it probably exaggerates differences between layers. The slab's free faces can set its gap. The melt's height is fixed by an assumed volume for each oxide, which the added thickness mostly repeats.", "note": "This is one small glass. Its step scatters from glass to glass by 0.6 to 1.2 V, depending on the layer, so only the mean of many is a prediction. A state's shares are as the DFT code divides it among the atoms, and another division would give other shares.", "zero_of_the_shifts": "The blank only adds HfO₂ to HfO₂, which should shift nothing, yet its vacuum step lies 0.26 ± 0.05 V from that of the stack with no layer, for an unknown cause. So the zero of these shifts is unsure by about that much, and those from the blank were mostly more negative than the measured ones. This layer's mean shift is negative from the blank and positive from the stack with no layer, so the calculation doesn't show which way it moves a threshold.", "threshold_shift_of_all_cells_V": {"mean": -0.161, "standard_error": 0.087, "cells": 124, "mean_from_the_stack_with_no_layer": 0.099}, "r2SCAN": {"vacuum_step_hafnia_less_silica_eV": -0.148, "slab_gap_eV": 3.245, "highest_filled_state_shares": {"O": 0.96, "Si": 0.0, "Hf": 0.04, "Ge": 0.0, "B": 0.0}, "lowest_empty_state_shares": {"O": 0.59, "Si": 0.07, "Hf": 0.04, "Ge": 0.3, "B": 0.0}, "threshold_shift_V": -1.423, "largest_force_left_eV_per_angstrom": 0.088, "dopants": {"B": {"effective_coordination_number": 2.97, "oxygen_bond_angstrom": 1.368, "share_of_its_oxygens_on_Si": 0.17, "share_of_its_oxygens_on_Hf": 0.5}, "Ge": {"effective_coordination_number": 4.02, "oxygen_bond_angstrom": 1.763, "share_of_its_oxygens_on_Si": 0.35, "share_of_its_oxygens_on_Hf": 0.52}}, "Si_O_Si_bridges": 41, "oxygens_on_one_Si": 14, "O_O_bonds": 0}, "structure_from_the_learned_potentials": {"cell_angstrom": [10.5, 10.5, 29.0], "elements": "O Si Si O O Si Si O O Si O O O O O O Si Si O O O O O Si O O O O O Si O O Si Si Si O O O O O Si O Si O O Si O Si O O O O O O Si Si Si O Si O Si O O O O O Si Si Si O O O O O O O Hf O O Hf Hf O Hf O Hf O O Hf O O O Hf O O Hf O Hf O O Hf O O O O Hf O O O Hf Hf O O O Hf O Hf O Hf O O O Hf O Hf O Hf O O O Hf O O Hf O O Hf O Hf O O O Hf O O O O Ge O O O O O O Ge B O O Ge O B O O O Ge O Ge Ge", "tags": "01110110100100100000110011110000010110001101001101000110001101001101100012212112121121211212222111121122221221122221211121122112121112212211212211111111111111111111111", "positions_angstrom": [[3.617, 1.126, 7.358], [2.103, 9.661, 12.944], [5.849, 1.58, 15.612], [0.292, 0.932, 9.878], [2.63, 7.328, 5.532], [6.631, 4.733, 11.012], [1.621, 1.27, 10.728], [6.095, 4.151, 5.768], [9.383, 7.528, 13.653], [1.507, 3.139, 6.154], [9.418, 0.23, 5.985], [1.803, 8.252, 9.917], [2.141, 4.634, 5.915], [0.182, 6.115, 5.977], [6.225, 3.338, 10.2], [10.441, 2.784, 5.822], [6.279, 2.517, 5.959], [1.749, 6.162, 6.308], [7.219, 9.412, 6.837], [8.988, 1.961, 7.908], [3.458, 8.897, 13.252], [0.109, 6.333, 15.782], [2.459, 2.173, 5.258], [8.832, 9.543, 6.938], [5.751, 5.992, 10.52], [4.731, 8.202, 11.142], [7.388, 2.047, 15.261], [2.548, 6.851, 11.89], [9.32, 8.074, 6.542], [2.61, 7.685, 8.627], [4.846, 8.746, 6.298], [6.202, 2.205, 7.558], [6.778, 5.261, 6.759], [9.249, 6.936, 15.167], [9.443, 6.507, 6.913], [8.201, 1.096, 10.297], [5.111, 2.653, 14.614], [1.699, 2.822, 7.749], [9.465, 6.393, 8.545], [7.808, 2.2, 5.507], [1.21, 7.545, 11.258], [10.364, 6.761, 10.937], [3.26, 8.761, 6.075], [10.296, 4.285, 10.08], [5.09, 1.649, 5.242], [9.194, 1.832, 6.283], [2.879, 1.541, 9.785], [3.922, 7.589, 12.4], [9.324, 9.931, 8.436], [8.125, 5.343, 10.77], [3.969, 6.852, 8.941], [2.619, 8.9, 7.552], [6.53, 4.688, 8.259], [0.844, 8.739, 12.379], [5.397, 2.967, 13.018], [3.077, 2.262, 8.385], [6.088, 8.315, 7.204], [6.265, 6.781, 6.714], [9.519, 5.714, 10.014], [2.241, 0.262, 11.828], [3.602, 1.123, 5.727], [1.291, 2.538, 11.631], [8.343, 5.433, 6.414], [1.749, 6.509, 7.915], [9.019, 2.92, 12.346], [9.068, 8.505, 15.779], [5.746, 3.326, 8.636], [9.326, 0.9, 9.14], [5.206, 7.342, 9.856], [5.972, 8.356, 8.837], [3.092, 10.142, 5.224], [4.138, 3.494, 8.485], [0.65, 1.75, 17.767], [0.285, 7.956, 21.752], [0.334, 9.707, 23.707], [3.715, 9.276, 16.528], [1.7, 9.705, 22.232], [9.794, 0.011, 19.272], [5.574, 1.381, 17.28], [6.948, 2.698, 22.25], [0.728, 6.283, 17.715], [5.537, 0.953, 21.762], [9.442, 4.722, 20.104], [1.756, 2.824, 20.185], [9.54, 4.449, 23.342], [6.819, 0.012, 19.869], [8.392, 9.703, 23.772], [2.748, 4.424, 19.352], [7.982, 5.974, 15.437], [8.06, 4.448, 21.964], [5.103, 5.587, 15.45], [6.948, 6.199, 22.25], [3.135, 9.703, 23.766], [8.394, 6.202, 23.772], [1.699, 2.704, 22.229], [1.721, 9.59, 20.115], [2.948, 9.02, 18.637], [6.352, 7.757, 16.824], [6.457, 4.908, 17.62], [6.952, 9.7, 22.246], [4.882, 9.506, 18.788], [8.394, 2.589, 17.726], [5.578, 2.698, 23.723], [5.533, 4.448, 21.764], [1.698, 6.205, 22.232], [2.814, 7.956, 21.948], [9.604, 4.678, 18.002], [8.063, 7.95, 21.959], [9.538, 7.951, 23.342], [5.873, 4.591, 19.481], [7.555, 5.67, 20.066], [5.534, 7.944, 21.763], [8.393, 2.698, 23.776], [9.541, 0.952, 23.341], [5.579, 6.197, 23.723], [1.441, 2.857, 16.331], [0.283, 4.454, 21.75], [5.036, 1.16, 19.384], [1.454, 9.985, 14.417], [6.683, 2.65, 20.036], [0.336, 2.704, 23.708], [1.15, 1.029, 19.54], [4.319, 3.114, 19.245], [4.282, 4.452, 23.344], [5.578, 9.701, 23.713], [9.769, 9.451, 17.533], [0.916, 5.547, 19.706], [2.817, 0.953, 21.946], [9.806, 3.189, 16.076], [4.282, 7.952, 23.344], [2.02, 4.421, 17.439], [2.392, 7.215, 18.091], [8.228, 1.278, 19.424], [2.813, 4.457, 21.948], [0.334, 6.202, 23.708], [9.766, 9.459, 14.033], [0.288, 0.958, 21.75], [4.283, 0.951, 23.343], [1.304, 9.636, 17.24], [3.135, 5.207, 14.281], [8.065, 0.951, 21.956], [5.797, 9.6, 16.975], [3.136, 2.704, 23.759], [3.136, 6.206, 23.763], [3.089, 0.735, 18.891], [0.987, 4.811, 12.6], [10.481, 3.672, 11.725], [9.865, 0.386, 15.609], [4.228, 5.674, 19.626], [1.556, 2.899, 14.355], [6.345, 1.716, 12.465], [4.793, 6.667, 13.366], [7.969, 0.109, 17.356], [6.496, 6.083, 16.371], [9.273, 3.587, 17.292], [5.725, 0.023, 15.195], [2.833, 1.421, 16.062], [8.028, 1.479, 12.01], [9.917, 7.672, 18.242], [4.354, 5.813, 14.365], [8.706, 0.112, 12.888], [9.389, 2.804, 20.138], [3.861, 3.227, 12.462], [2.417, 3.936, 13.294], [6.27, 4.3, 12.546], [2.4, 10.291, 16.003], [8.683, 1.512, 16.245]]}, "structure_after_r2SCAN": {"cell_angstrom": [10.5, 10.5, 29.0], "elements": "O Si Si O O Si Si O O Si O O O O O O Si Si O O O O O Si O O O O O Si O O Si Si Si O O O O O Si O Si O O Si O Si O O O O O O Si Si Si O Si O Si O O O O O Si Si Si O O O O O O O Hf O O Hf Hf O Hf O Hf O O Hf O O O Hf O O Hf O Hf O O Hf O O O O Hf O O O Hf Hf O O O Hf O Hf O Hf O O O Hf O Hf O Hf O O O Hf O O Hf O O Hf O Hf O O O Hf O O O O Ge O O O O O O Ge B O O Ge O B O O O Ge O Ge Ge", "tags": "01110110100100100000110011110000010110001101001101000110001101001101100012212112121121211212222111121122221221122221211121122112121112212211212211111111111111111111111", "positions_angstrom": [[3.617, 1.126, 7.358], [2.119, 9.675, 12.954], [5.894, 1.651, 15.625], [0.317, 0.918, 9.836], [2.63, 7.328, 5.532], [6.642, 4.745, 11.006], [1.62, 1.256, 10.726], [6.095, 4.151, 5.768], [9.408, 7.619, 13.671], [1.507, 3.139, 6.154], [9.418, 0.23, 5.985], [1.804, 8.246, 9.913], [2.141, 4.634, 5.915], [0.182, 6.115, 5.977], [6.238, 3.347, 10.193], [10.441, 2.784, 5.822], [6.279, 2.517, 5.959], [1.749, 6.162, 6.308], [7.219, 9.412, 6.837], [8.988, 1.961, 7.908], [3.481, 8.924, 13.259], [0.147, 6.417, 15.788], [2.459, 2.173, 5.258], [8.832, 9.543, 6.938], [5.75, 5.992, 10.505], [4.752, 8.224, 11.136], [7.426, 2.134, 15.275], [2.586, 6.879, 11.893], [9.32, 8.074, 6.542], [2.61, 7.685, 8.627], [4.846, 8.746, 6.298], [6.202, 2.205, 7.558], [6.778, 5.261, 6.759], [9.287, 7.021, 15.182], [9.443, 6.507, 6.913], [8.224, 1.117, 10.299], [5.138, 2.693, 14.606], [1.699, 2.822, 7.749], [9.465, 6.393, 8.545], [7.808, 2.2, 5.507], [1.231, 7.549, 11.274], [10.381, 6.771, 10.94], [3.26, 8.761, 6.075], [10.314, 4.297, 10.07], [5.09, 1.649, 5.242], [9.194, 1.832, 6.283], [2.88, 1.573, 9.796], [3.955, 7.623, 12.41], [9.324, 9.931, 8.436], [8.131, 5.365, 10.754], [3.969, 6.852, 8.941], [2.619, 8.9, 7.552], [6.53, 4.688, 8.259], [0.874, 8.746, 12.384], [5.411, 2.989, 13.013], [3.077, 2.262, 8.385], [6.088, 8.315, 7.204], [6.265, 6.781, 6.714], [9.535, 5.724, 10.018], [2.263, 0.238, 11.8], [3.602, 1.123, 5.727], [1.235, 2.472, 11.671], [8.343, 5.433, 6.414], [1.749, 6.509, 7.915], [9.002, 2.99, 12.309], [9.124, 8.589, 15.807], [5.746, 3.326, 8.636], [9.334, 0.901, 9.142], [5.206, 7.346, 9.86], [5.972, 8.356, 8.837], [3.092, 10.142, 5.224], [4.138, 3.494, 8.485], [0.684, 1.864, 17.777], [0.31, 8.093, 21.763], [0.359, 9.845, 23.718], [3.747, 9.402, 16.547], [1.725, 9.843, 22.243], [9.831, 0.137, 19.288], [5.608, 1.472, 17.278], [6.974, 2.836, 22.262], [0.778, 6.38, 17.724], [5.562, 1.091, 21.773], [9.47, 4.849, 20.124], [1.792, 2.944, 20.196], [9.566, 4.587, 23.354], [6.842, 0.133, 19.867], [8.418, 9.84, 23.783], [2.791, 4.528, 19.362], [8.014, 6.065, 15.435], [8.085, 4.586, 21.975], [5.142, 5.62, 15.452], [6.974, 6.337, 22.261], [3.16, 9.841, 23.778], [8.42, 6.34, 23.783], [1.725, 2.842, 22.24], [1.748, 9.714, 20.124], [2.982, 9.132, 18.659], [6.358, 7.83, 16.789], [6.513, 4.992, 17.623], [6.977, 9.838, 22.257], [4.918, 9.605, 18.798], [8.43, 2.672, 17.75], [5.604, 2.836, 23.734], [5.558, 4.586, 21.775], [1.724, 6.343, 22.243], [2.84, 8.093, 21.959], [9.633, 4.773, 18.022], [8.088, 8.088, 21.97], [9.564, 8.089, 23.353], [5.913, 4.709, 19.488], [7.575, 5.797, 20.073], [5.56, 8.082, 21.774], [8.418, 2.836, 23.787], [9.566, 1.09, 23.352], [5.604, 6.335, 23.734], [1.453, 2.972, 16.343], [0.308, 4.592, 21.762], [5.062, 1.272, 19.409], [1.48, 10.03, 14.421], [6.717, 2.772, 20.054], [0.361, 2.842, 23.719], [1.186, 1.152, 19.555], [4.363, 3.222, 19.24], [4.307, 4.59, 23.355], [5.603, 9.839, 23.724], [9.798, 9.529, 17.587], [0.963, 5.65, 19.701], [2.842, 1.091, 21.957], [9.824, 3.282, 16.094], [4.307, 8.089, 23.355], [2.061, 4.523, 17.444], [2.425, 7.341, 18.066], [8.266, 1.4, 19.473], [2.838, 4.595, 21.959], [0.36, 6.34, 23.72], [9.789, 9.546, 14.067], [0.313, 1.096, 21.761], [4.308, 1.089, 23.354], [1.32, 9.746, 17.257], [3.184, 5.259, 14.258], [8.091, 1.089, 21.967], [5.846, 9.681, 17.0], [3.161, 2.842, 23.77], [3.161, 6.343, 23.775], [3.122, 0.844, 18.894], [1.056, 4.832, 12.521], [10.503, 3.684, 11.718], [9.903, 0.489, 15.607], [4.269, 5.785, 19.611], [1.539, 3.002, 14.356], [6.352, 1.744, 12.445], [4.85, 6.72, 13.368], [8.003, 0.183, 17.358], [6.528, 6.154, 16.362], [9.3, 3.682, 17.317], [5.803, 0.091, 15.21], [2.83, 1.523, 16.038], [8.041, 1.523, 12.011], [9.944, 7.748, 18.264], [4.407, 5.859, 14.361], [8.748, 0.18, 12.885], [9.426, 2.941, 20.152], [3.871, 3.245, 12.459], [2.454, 3.987, 13.298], [6.276, 4.325, 12.539], [2.416, 10.389, 16.02], [8.719, 1.601, 16.269]]}, "run_times": ["melt and quench of 2 cells with the learned potential PET-MAD, 64 runs (167 atoms): 2,628 to 5,734 s each on 4 vCPUs (AMD EPYC, Intel Xeon).", "r²SCAN relaxation, 127 runs (167 atoms): 89 to 947 s each on 16 vCPUs (AMD EPYC, Intel Xeon).", "HSE06 single point, 4 runs (167 atoms): 550 to 1,149 s each on 16 vCPUs (AMD EPYC, Intel Xeon)."]}